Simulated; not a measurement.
{"formula": "C26H20N2O8", "space_group": "P-1", "property": "band gap under pressure", "method": {"name": "r²SCAN+rVV10, from cells of slightly less and more volume with the shape and atoms relaxed, at 0 K", "program": "dft", "known_error": "In our tests of r²SCAN on nine mostly stiff crystals without moments, the gap's dE/d ln V was on average 1.0 eV from the measured one and its dE/dP 7 meV per GPa, though a soft crystal's error per GPa can be many times that."}, "notes": ["Its molecules, chains or layers are only weakly bound to one another, so the modulus, and any slope per GPa, is rough.", "The remaining notes are on the crystal's structure and ground state.", "In a crystal of molecules, the gap in r²SCAN+rVV10 was typically 35 to 45% narrower than by G₀W₀ in our tests."], "values": {"gap_slope_with_pressure_meV_per_GPa": -119, "gap_slope_with_log_volume_eV": 1.53, "least_direct_gap_slope_with_log_volume_eV": 1.56, "hydrostatic_bulk_modulus_GPa": 12.9}, "structure": {"cell": {"a": 4.639, "b": 6.835, "c": 16.662, "alpha": 99.22, "beta": 90.84, "gamma": 95.96}, "sites": [["C", "2i", 0.0445, 0.394, 0.2797], ["C", "2i", 0.1069, 0.9717, 0.5282], ["C", "2i", 0.1622, 0.5548, 0.7808], ["C", "2i", 0.1579, 0.3572, 0.7931], ["C", "2i", 0.1883, 0.7777, 0.5194], ["C", "2i", 0.2391, 0.1099, 0.5926], ["C", "2i", 0.2516, 0.1959, 0.0667], ["C", "2i", 0.3549, 0.7015, 0.8264], ["C", "2i", 0.3449, 0.3071, 0.8504], ["C", "2i", 0.3933, 0.7328, 0.5729], ["C", "2i", 0.4603, 0.547, 0.1046], ["C", "2i", 0.456, 0.3491, 0.1164], ["C", "2i", 0.4458, 0.0529, 0.6423], ["H", "2i", 0.0052, 0.2438, 0.758], ["H", "2i", 0.1018, 0.6625, 0.4702], ["H", "2i", 0.1308, 0.9165, 0.0394], ["H", "2i", 0.1848, 0.2618, 0.6052], ["H", "2i", 0.2333, 0.1798, 0.3136], ["H", "2i", 0.3107, 0.5831, 0.0599], ["H", "2i", 0.359, 0.8542, 0.8166], ["H", "2i", 0.3388, 0.1547, 0.8608], ["H", "2i", 0.4622, 0.5844, 0.5684], ["H", "2i", 0.4437, 0.8393, 0.3094], ["O", "2i", 0.0674, 0.2022, 0.2732], ["O", "2i", 0.0752, 0.2398, 0.0181], ["O", "2i", 0.1815, 0.5215, 0.3304], ["O", "2i", 0.2743, 0.0117, 0.0775], ["N", "2i", 0.4771, 0.1318, 0.3673]], "relaxed_in": "r²SCAN+rVV10", "starting_structure": "a measured one from the Crystallography Open Database"}, "ground_state": {"method": "r²SCAN+rVV10", "program": "dft", "energy_above_hull_meV_per_atom": 191, "band_gap_eV": 2.92, "magnetic_order": "none"}, "notes_on_the_results": {"notes": ["With 2% less and more volume (steps of 0.02 in ln V), and the shape and atoms relaxed, the pressure changes by +0.28 and −0.24 GPa, which is a bulk modulus of 12.9 GPa. Each 1% of volume changes a by 0.24%, b by 0.44% and c by 0.33%, and the angles too.", "The r²SCAN+rVV10 gap changes by −32 meV when squeezed and by +29 meV when stretched, so dE/d ln V is 1.53 eV and dE/dP is −118.6 meV per GPa.", "The least direct gap changes by −33 meV when squeezed and by +30 meV when stretched, so its dE/d ln V is 1.56 eV and its dE/dP is −120.6 meV per GPa.", "The remaining notes are on the crystal's structure and ground state.", "Its volume ends 8% smaller than in the measured structure from which it began. The calculation leaves out thermal and zero-point expansion."]}, "run_times": {"this_property": ["r²SCAN+rVV10 relaxation in a fixed cell, 9 runs (56 atoms, 80 k-points): from 30 s (1 step) to 1.9 min (9 steps) on 16 vCPUs (Intel Xeon), summing to 12 min.", "r²SCAN+rVV10 single point with band energies, 3 runs (56 atoms, 24 k-points, bands at 55 k-points): 19 to 27 s each on 16 vCPUs (Intel Xeon), summing to 73 s.", "Together these used 3.6 vCPU-hours."]}}